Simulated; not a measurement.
{"formula": "La2Pd4ZnGa3", "space_group": "P-4m2", "property": "plasma frequency and Fermi velocity", "method": {"name": "r²SCAN", "program": "The DFT code and BoltzTraP2 26.3.1", "known_error": "In our tests on 28 metals, its plasma frequencies missed the measured ones by 13% in the median and were mostly too high, most of all in the magnets Fe and FeSn, at 1.7 and 2.6 times the measured."}, "notes": ["BoltzTraP2 interpolated the bands from 660 irreducible k-points. The sums over the Fermi surface are at 300 K, without spin–orbit coupling. The plasma frequency is Drude's, unscreened. All electrons are taken to have one mean free path λ, which isn't calculated. Correlations that make electrons heavier are left out."], "structure": {"cell": {"a": 4.417, "c": 10.021}, "sites": [["La", "2g", 0, 0.5, 0.2491], ["Pd", "1a", 0, 0, 0], ["Pd", "1b", 0.5, 0.5, 0], ["Pd", "2g", 0, 0.5, 0.6275], ["Zn", "1c", 0.5, 0.5, 0.5], ["Ga", "1d", 0, 0, 0.5], ["Ga", "2g", 0, 0.5, 0.877]], "relaxed_in": "r²SCAN", "starting_structure": "a calculated one from the Alexandria database"}, "values": {"plasma_frequency_eV": 4.15, "rms_fermi_velocity_1e5_m_per_s": 4.36, "resistivity_times_mean_free_path_1e-16_ohm_m2": 13.7, "lowest_plasma_frequency_eV": 2.99, "highest_plasma_frequency_eV": 4.62, "resistivity_times_mean_free_path_along_best_axis_1e-16_ohm_m2": 10.7, "resistivity_times_mean_free_path_along_worst_axis_1e-16_ohm_m2": 30.6}, "ground_state": {"method": "r²SCAN", "program": "dft", "energy_above_hull_meV_per_atom": 0, "magnetic_order": "none"}, "notes_on_the_results": {"notes": ["The plasma frequency is 4.62 eV in the ab plane and 2.99 along c, with a root mean square of 4.15. On their own k-mesh, these sums have 0.68 states per eV and atom at the Fermi level.", "The resistivity times λ is 10.7 × 10⁻¹⁶ Ω m² in the ab plane and 30.6 along c, with a harmonic mean of 13.7."]}, "run_times": {"this_property": ["r²SCAN single point with band energies (10 atoms, 256 k-points, bands at 50 k-points): 18 s on 4 vCPUs (AMD EPYC).", "r²SCAN single point with band energies, 6 runs (10 atoms, 256 k-points): from 15 s (bands at 115 k-points) to 38 s (bands at 320 k-points) on 16 vCPUs (AMD EPYC), summing to 2.8 min.", "BoltzTraP2, band interpolation and Boltzmann transport, 4 runs (10 atoms, 10 bands): from 6 s (50 irreducible k-points) to 10 s (660 irreducible k-points) on 4 vCPUs (AMD EPYC), summing to 30 s.", "Together these used 47 vCPU-minutes."]}}